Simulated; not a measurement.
{"formula": "Pd6Si", "space_group": "Cmcm", "property": "optical response and colour of a metal", "method": {"name": "r²SCAN", "program": "dft", "known_error": "In our tests on 21 metals, its reflectance near 633 nm missed the measured one by 4 percentage points in the median, but by 19 to 28 in copper, TiN and AuAl₂, and in an earlier test by 38 in VN."}, "notes": ["The spectrum is that of independent particles, without local fields or spin–orbit coupling. The free electrons' damping isn't calculated, but taken as 0.1 eV. The transitions between bands are smeared by 0.1 eV, and their lifetimes, which would smooth peaks and dips, are left out.", "A reflectance is a flat surface's at normal incidence, and the colour is that of its mirror reflection in daylight. They and ε are means over polarisations. The film is free-standing and has that mean ε, and the sunlight is AM1.5G. The sphere is far smaller than the wavelength, and a value for a range is a mean over photon energy.", "The lowest plasmon is taken as the first energy at which ε₁ rises through zero with an ε₂ under 2, or under 5 if that zero is sharp."], "structure": {"cell": {"a": 7.686, "b": 6.396, "c": 8.407}, "sites": [["Pd", "8e", 0.1813, 0, 0], ["Pd", "8f", 0, 0.3422, 0.0953], ["Pd", "8g", 0.175, 0.7065, 0.25], ["Si", "4c", 0, 0.0201, 0.25]], "relaxed_in": "r²SCAN", "starting_structure": "a calculated one from the Alexandria database"}, "values": {"unscreened_plasma_energy_of_free_electrons_eV": 3.54, "least_unscreened_plasma_energy_over_polarisations_eV": 3.11, "polarisation_of_plasmon_and_onset": "along c", "lowest_plasmon_eV": null, "interband_onset_eV": null, "reflectance_percent": {"450 nm": 55, "550 nm": 57, "633 nm": 63, "650 nm": 63}, "permittivity_at_633_nm": {"ε1": -7.8, "ε2": 21}, "interband_ε2": {"0.5 eV": 88, "0.75 eV": 62, "1 eV": 44, "1.25 eV": 37, "1.5 eV": 30, "2 eV": 20, "3 eV": 14, "5 eV": 5.0}, "plasmonic_quality_−ε1/ε2_at_633_nm": 0.37, "colour_CIELAB": {"L*": 81, "a*": 3, "b*": 3, "C*": 4}, "sunlight_absorbed_by_an_opaque_piece_percent": 37, "daylight_through_a_10_nm_film_percent": 24, "width_of_hyperbolic_range_eV": 0.0, "absorption_of_a_small_sphere_in_water_um2_per_um3": {"400 to 700 nm": 16, "700 to 1350 nm": 4.2}, "mean_interband_ε2_from_800_to_2500_nm": 49}, "ground_state": {"method": "r²SCAN", "program": "dft", "energy_above_hull_meV_per_atom": 44, "magnetic_order": "none"}, "notes_on_the_results": {"notes": ["The free electrons' plasma energy is 3.54 eV (3.5 along a, 3.1 along b and 4.0 along c). The plasmon is given for light polarised along c, where the crystal conducts best. That polarisation's ε₁ first rises through zero at 6.82 eV, but with an ε₂ of 2.9 that is too damped to count as a plasmon. With such a loss a zero counts only if its width is under a fifth of its energy, and this one's width is more than that energy. That polarisation has no plasmon up to 24 eV.", "For light polarised along c, the ε₂ of the transitions between bands is already over 1 at 0.3 eV, the lowest energy that is looked at, so no onset is given.", "At 633 nm, depending on the polarisation, it reflects 65% along a, 62% along b and 62% along c, a contrast of 3 points.", "The absorption of a small sphere of it in water has no strong, clear peak between 0.5 and 5 eV, but rises to 95 μm² per μm³ by 5 eV. The sphere's plasmon needs ε₁ near −3.5 and a small ε₂.", "From 6.65 eV to 7.00 eV, ε₁ is negative for one polarisation and positive for another, and that is the widest of several such stretches. But to count as hyperbolic it has to be larger in size than ε₂ in both, and no such range is 0.05 eV wide. Within that stretch it comes nearest at 6.77 eV, where ε is 0.26 + 2.8i along a, −0.26 + 3.1i along b and −0.04 + 3.0i along c."]}, "run_times": {"this_property": ["r²SCAN single point with independent-particle optics (14 atoms, 294 k-points, 124 empty bands): 94 min on 4 vCPUs (AMD EPYC)."]}}